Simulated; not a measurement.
{"material": "amorphous Si₉₀B₁₀ oxynitride with 20% N", "nominal_atomic_percent": {"B": 3.61, "N": 12.79, "O": 51.15, "Si": 32.46}, "how_its_cells_were_made": "The learned potential PET-MAD-S 1.6 cooled 6 melts of about 99 atoms (starting temperature 4200 to 4500 K) at 120 K/ps, with its pressure corrected to DFT's, to 45% of their starting temperature, and then to 300 K in a few ps. VASP, in r²SCAN+rVV10 without spin, then relaxed each glass's atoms and volume at 0 K. Springs kept the hot anions from pairing. So fast a quench leaves more disorder than a real glass has, and the composition may really crystallise or unmix.", "cell": "Number 2 of 6. One cell's values scatter about the glass's.", "atoms_in_the_cell": {"B": 4, "N": 12, "O": 50, "Si": 31}, "structure": {"method": "A learned potential's quench, last relaxed in r²SCAN+rVV10 by our DFT code.", "cubic_cell_side_angstrom": 11.217, "positions_angstrom": {"B": [[6.3, 7.46, 3.84], [5.73, 10.88, 6.55], [5.71, 2.81, 10.5], [3.86, 2.67, 4.45]], "N": [[1.92, 6.99, 9.93], [0.68, 0.53, 10.9], [6.97, 1.97, 4.32], [2.45, 4.95, 0.45], [4.83, 6.75, 0.29], [3.82, 2.81, 7.99], [4.1, 1.45, 3.7], [7.5, 5.28, 7.2], [2.62, 2.21, 1.31], [9.24, 3.17, 6.35], [2.65, 3.27, 3.93], [11.03, 5.34, 10.28]], "O": [[10.26, 8.0, 10.34], [9.4, 10.24, 11.02], [10.57, 10.85, 1.96], [6.59, 7.42, 8.14], [0.01, 7.98, 3.36], [10.12, 5.81, 5.63], [0.27, 3.11, 0.59], [3.88, 7.81, 5.05], [6.83, 7.07, 5.03], [0.54, 7.09, 1.04], [7.54, 8.12, 0.02], [0.24, 6.75, 7.82], [5.72, 10.96, 5.2], [11.04, 8.35, 5.91], [5.27, 0.66, 7.32], [6.68, 4.52, 4.88], [8.85, 3.74, 8.99], [9.01, 4.5, 0.35], [4.91, 5.81, 6.35], [2.52, 7.58, 2.74], [6.64, 2.85, 7.1], [1.15, 1.01, 3.26], [10.75, 10.46, 4.45], [5.5, 8.97, 9.74], [6.16, 11.18, 2.65], [3.86, 5.16, 9.49], [4.53, 4.46, 1.93], [6.21, 9.76, 7.17], [8.54, 6.2, 9.55], [5.41, 6.69, 3.1], [6.94, 5.36, 1.62], [6.0, 1.99, 9.46], [2.86, 7.13, 7.35], [6.72, 3.5, 11.05], [1.87, 9.4, 4.54], [8.08, 9.33, 9.07], [0.36, 3.82, 5.05], [9.18, 3.95, 3.88], [5.46, 9.28, 1.03], [7.9, 2.78, 2.0], [9.63, 1.43, 3.54], [1.03, 5.45, 3.11], [2.44, 5.59, 5.29], [6.63, 8.69, 3.36], [1.83, 4.8, 8.11], [9.06, 7.5, 7.33], [4.7, 3.05, 5.43], [4.12, 9.63, 3.19], [1.82, 3.11, 10.01], [4.43, 2.98, 10.95]], "Si": [[8.81, 8.82, 10.43], [3.31, 6.14, 10.69], [5.85, 8.2, 11.14], [10.43, 7.05, 6.61], [6.57, 8.99, 8.51], [5.61, 9.66, 2.56], [10.85, 0.42, 3.36], [0.97, 4.32, 10.97], [1.02, 6.98, 2.57], [5.26, 2.1, 8.02], [0.29, 6.98, 10.66], [5.4, 5.83, 1.72], [9.36, 4.88, 10.06], [10.67, 10.99, 0.39], [1.62, 4.55, 4.36], [1.36, 1.95, 0.13], [2.54, 1.83, 2.98], [6.47, 5.75, 5.9], [3.11, 8.6, 3.87], [2.99, 3.89, 8.81], [1.75, 6.42, 8.28], [8.44, 2.54, 3.51], [0.29, 9.05, 4.56], [7.64, 4.02, 1.02], [3.54, 3.64, 0.92], [6.32, 3.06, 5.42], [8.22, 3.74, 7.46], [10.01, 4.18, 5.3], [5.71, 0.8, 3.95], [7.97, 6.6, 8.09], [3.53, 6.55, 6.0]]}}, "density": {"method": "The volume that VASP's r²SCAN+rVV10 gave after the learned potential's quench.", "known_error": "It was 4% from the measured density (root mean square) in 45 oxide glasses and dense films.", "g_per_cm3": 2.21}, "thermal_conductivity": {"method": "Calculated by the harmonic theory of Allen and Feldman, in r²SCAN+rVV10 without spin, by our plane-wave PAW DFT code. That relaxed the cell's atoms again at its volume, to 0.003 eV/Å, and found its force constants by perturbation theory, at 500 eV and Γ. They were interpolated to 4×4×4 wavevectors, with the long-ranged forces of the Born charges. A mode's diffusivity sums its couplings to the others by the heat flux, and we gave that sum's delta function a Gaussian's standard deviation of 1.7 meV, which is four spacings of the lower half of the modes. The modes have Bose–Einstein statistics, and the structure is frozen at every temperature. Anharmonicity, the long free paths of sound waves, any electrons' heat and a film's interfaces are left out.", "known_error": "It usually reads low, and it failed its check on films. For about 55 bulk oxide glasses at room temperature, it gave a median 0.8 of the measured value, and 0.65 to 1.1 for eight in ten. About a quarter of those were measured as diffusivities, which we multiplied by our own heat capacities. For 19 oxide and nitride films the median was 0.8 too, but that range was 0.5 to 1.6, and it predicted the changes between one laboratory's films no better than assuming none. In–Zn and In–Ga–Zn oxides read 0.45 to 0.75, and no oxide of Hf or Zr could be checked. Other temperatures are nearly unchecked, and the cold values can be much lower still, as Si₃N₄'s was at 100 K.", "cautions": ["Some of these results are doubtful; see the notes after them."], "at_300_k_w_per_m_k": 0.829, "along_x_y_and_z_at_300_k_w_per_m_k": [0.896, 0.744, 0.848], "by_temperature_w_per_m_k": {"100 K": 0.389, "150 K": 0.554, "200 K": 0.674, "250 K": 0.762, "300 K": 0.829, "400 K": 0.922, "500 K": 0.979, "600 K": 1.02}, "notes_on_the_results": {"cautions": ["In this cell, some interpolated modes away from Γ are imaginary, and are left out."]}}, "dielectric_response": {"method": "Perturbation theory in r²SCAN+rVV10 by our DFT code, on a shifted 2×2×2 mesh, with the ions' part from the harmonic modes at Γ. One soft mode can dominate that part in a cell.", "known_error": "These weren't themselves checked against measurements. In 356 oxide cells both constants were a median 2% above those of a method in VASP, whose static constant erred by about 25% against measured oxides. That one was 1.6 to 1.8 times too high for five of nine films with much La or Zr, and only 0.4 to 0.6 of the four highest measured constants, those of Nb₂O₅, SrTa₂O₆, LaLuO₃ and a bismuth borate.", "electronic_dielectric_constant": 2.36, "static_dielectric_constant": 4.41, "mean_born_charges_e": {"B": 2.22, "N": -1.92, "O": -1.67, "Si": 3.15}}, "run_times": ["r²SCAN+rVV10 relaxation, perturbation theory with a field and Allen–Feldman sums in our DFT code (97 atoms): 430 s on 16 vCPUs (AMD EPYC)."]}